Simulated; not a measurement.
{"formula": "C14H14Cl2CuN2", "space_group": "P-1", "property": "Bader charges", "method": {"name": "r²SCAN+rVV10, with Bader's analysis of the density", "program": "our DFT code", "known_error": "In our tests on over 100 crystals, our DFT code's and VASP's mean charges of an element differed by 0.01 e in the median, and by about 0.3 e at most, in perchlorates, where our DFT code's match a calculation with all the electrons."}, "notes": ["Sites are numbered by element in the order of the structure's list, and are given only where an element's atoms differ by 0.05 e or more.", "A Bader charge is not an oxidation state: in a salt it's usually smaller, and in an alloy it also counts how the atoms share the space.", "Our own script averages the atoms' charges, and gives any maximum of the density on a bond between two like atoms of a non-metal or metalloid to those atoms.", "The remaining notes are on the crystal's structure and ground state.", "r²SCAN binds monovalent Cu in halides too weakly against divalent Cu and the metal, by 0.3 to 0.5 eV for each Cu atom in our tests against measurement. So it makes the real CuCl, CuBr and CuI unstable, and halides with less Cu too stable.", "Without a U, the gap in r²SCAN+rVV10 of a compound with moments on an open d shell can be several times too narrow.", "r²SCAN+rVV10 can choose the wrong magnetic order, or give one to a crystal that really has none."], "values": {"mean_charges_e": {"N": -1.32, "H": 0.07, "Cu": 1.02, "C": 0.13, "Cl": -0.64}, "charges_of_unlike_sites_e": {"H1": 0.11, "H2": 0.03, "H3": 0.11, "H4": 0.01, "H5": 0.14, "H6": 0.07, "H7": 0.07, "H8": 0.13, "H9": 0.04, "H10": 0.05, "H11": 0.15, "H12": 0.02, "H13": 0.04, "H14": 0.04, "C1": -0.03, "C2": 0.38, "C3": 0.49, "C4": -0.02, "C5": 0.66, "C6": -0.01, "C7": -0.01, "C8": -0.02, "C9": -0.04, "C10": -0.01, "C11": -0.03, "C12": 0.01, "C13": 0.54, "C14": -0.03}, "mean_basin_volumes_Å3": {"N": 12.2, "H": 6.3, "Cu": 13.2, "C": 10.1, "Cl": 32.8}}, "structure": {"cell": {"a": 8.077, "b": 9.547, "c": 9.757, "alpha": 66.47, "beta": 88.61, "gamma": 81.31}, "sites": [["N", "2i", 0.0369, 0.2935, 0.2651], ["N", "2i", 0.201, 0.0125, 0.3553], ["H", "2i", -0.0068, 0.6603, 0.3988], ["H", "2i", 0.0747, 0.8021, 0.0179], ["H", "2i", 0.1791, 0.0773, 0.6791], ["H", "2i", 0.159, -0.0016, 0.0538], ["H", "2i", 0.1829, 0.7875, 0.7577], ["H", "2i", 0.1996, 0.5264, 0.134], ["H", "2i", 0.2887, 0.59, 0.7268], ["H", "2i", 0.3023, 0.6326, 0.4469], ["H", "2i", 0.307, 0.0279, 0.9115], ["H", "2i", 0.3543, 0.0529, 0.0736], ["H", "2i", 0.4256, 0.8654, 0.4203], ["H", "2i", 0.4849, 0.2178, 0.7892], ["H", "2i", 0.4751, 0.7499, 0.05], ["H", "2i", 0.4778, 0.5973, 0.2304], ["Cu", "2i", 0.2769, 0.2065, 0.3334], ["C", "2i", 0.0052, 0.2844, 0.9268], ["C", "2i", 0.0362, 0.5503, 0.7913], ["C", "2i", 0.0344, 0.0299, 0.3263], ["C", "2i", 0.0447, 0.0948, 0.6585], ["C", "2i", 0.0504, 0.8127, 0.7249], ["C", "2i", 0.0519, 0.7595, 0.3854], ["C", "2i", 0.0663, 0.5613, 0.1386], ["C", "2i", 0.1768, 0.2373, 0.9228], ["C", "2i", 0.2082, 0.5046, 0.784], ["C", "2i", 0.2227, 0.7436, 0.4136], ["C", "2i", 0.2521, 0.0703, 0.9942], ["C", "2i", 0.2795, 0.3499, 0.8486], ["C", "2i", 0.293, 0.8733, 0.3984], ["C", "2i", 0.4633, 0.3034, 0.8384], ["Cl", "2i", 0.3249, 0.3563, 0.4467], ["Cl", "2i", 0.4652, 0.8547, 0.7311]], "relaxed_in": "r²SCAN+rVV10", "starting_structure": "a measured one from the Crystallography Open Database"}, "ground_state": {"method": "r²SCAN+rVV10", "program": "our DFT code", "energy_above_hull_meV_per_atom": 206, "magnetic_order": "antiferromagnetic"}, "notes_on_the_results": {"notes": ["The basins leave out 2% of the cell, where the density is under 0.001 electrons per bohr³."]}, "run_times": {"this_property": ["Our DFT code, r²SCAN+rVV10 single point with Bader charges (132 atoms, 32 k-points, spin-polarised): 7.4 min on 16 vCPUs (Intel Xeon)."]}}